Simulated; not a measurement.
{"material": "amorphous SiO₂/largely crystalline HfO₂ with an oxide layer of 75% Y and 25% W", "family": "dipole layers between amorphous silica and largely crystalline hafnia", "design": {"dopant": "Y", "codopant": "W", "share": 25}, "added_cations_1e14_per_cm2": {"W": 1.81, "Y": 5.44}, "method": "Learned potentials made this structure. NEP89 quenched the two films, and PET-MAD relaxed them, and then, with every mass set to 25 u, melted the middle of the stack at 5000 K, held it at 3200 K for 4.5 ps, cooled it to 1400 K in 9 ps and then to 100 K, and relaxed it. r²SCAN at 500 eV (PAW, Γ point, dipole correction) then relaxed it for up to 12 steps, towards 0.12 eV/Å. Atoms tagged 0 stayed where the potentials put them, and those tagged 2 moved as one body. The undoped stacks' and crystalline oxides' values were calculated beforehand in the DFT code, with the same PAW files. A threshold shift is the vacuum step of a blank, which is the same stack with a layer of HfO₂, less this stack's.", "check_against_measurements": "This method missed its check: for six elements, differences between mean shifts were 0.32 V off, where 0.25 was allowed and predicting no change gives 0.44. That supports a large change's direction, and not its size. The other quantities are unchecked. No measured shift was compared for W. Measured with Y alone, in other stacks: −0.14 V for 0.1 nm of its oxide, and −0.22 V for 0.7 nm (Zheng et al., IEEE Transactions on Electron Devices, 2022).", "limits": "There is no silicon channel, gate metal or fixed charge, and the layer was put at the interface by hand. The potentials have no explicit long-range electrostatics. PET-MAD's energies favour large dipoles more than r²SCAN's do, so it probably exaggerates differences between layers. The slab's free faces can set its gap. The melt's height is fixed by an assumed volume for each oxide, which the added thickness mostly repeats.", "note": "This is one small glass. Its step scatters from glass to glass by 0.6 to 1.2 V, depending on the layer, so only the mean of many is a prediction. A state's shares are as the DFT code divides it among the atoms, and another division would give other shares.", "zero_of_the_shifts": "The blank only adds HfO₂ to HfO₂, which should shift nothing, yet its vacuum step lies 0.26 ± 0.05 V from that of the stack with no layer, for an unknown cause. So the zero of these shifts is unsure by about that much, and those from the blank were mostly more negative than the measured ones.", "threshold_shift_of_all_cells_V": {"mean": -0.401, "standard_error": 0.072, "cells": 128, "mean_from_the_stack_with_no_layer": -0.137}, "r2SCAN": {"vacuum_step_hafnia_less_silica_eV": -1.326, "slab_gap_eV": 2.868, "highest_filled_state_shares": {"O": 0.96, "Si": 0.0, "Hf": 0.04, "Y": 0.0, "W": 0.0}, "lowest_empty_state_shares": {"O": 0.37, "Si": 0.0, "Hf": 0.07, "Y": 0.01, "W": 0.55}, "threshold_shift_V": -0.58, "largest_force_left_eV_per_angstrom": 0.364, "dopants": {"W": {"effective_coordination_number": 4.88, "oxygen_bond_angstrom": 1.867, "share_of_its_oxygens_on_Si": 0.0, "share_of_its_oxygens_on_Hf": 0.82}, "Y": {"effective_coordination_number": 5.65, "oxygen_bond_angstrom": 2.288, "share_of_its_oxygens_on_Si": 0.5, "share_of_its_oxygens_on_Hf": 0.46}}, "Si_O_Si_bridges": 42, "oxygens_on_one_Si": 12, "O_O_bonds": 0}, "structure_from_the_learned_potentials": {"cell_angstrom": [10.5, 10.5, 30.0], "elements": "O O O O O Si O Si O O O O Si O Si O Si O Si O O O O Si O Si Si Si O Si O O O Si O Si Si O Si Si O O Si O O Si O Si O O O O O O O Si Si O O O O Si O O O O O O Si O O Si O Hf O O O O Hf Hf O O Hf O O Hf O O Hf O Hf O O O O O Hf O Hf O O O O O O O Hf O O O Hf Hf Hf O O Hf O Hf Hf O O O Hf Hf Hf O O O O O O Hf Hf Hf O O Hf O O O O O O Hf O O O O Y O O Y O O O O W O Y Y O O Y W O Y O", "tags": "00010111010101100110000000010110111000000010110111001100010111111011110112222121121122112121222212112222122121122112121222111122211211121111121211111111111111111111111", "positions_angstrom": [[1.98, 3.914, 8.11], [7.871, 2.614, 8.227], [5.545, 5.747, 6.732], [4.66, 7.416, 10.419], [4.013, 0.08, 6.151], [1.674, 9.488, 10.476], [5.87, 3.736, 10.894], [1.062, 6.484, 11.118], [9.98, 6.447, 5.35], [7.432, 1.698, 14.187], [4.756, 4.007, 8.499], [4.341, 1.748, 10.146], [0.583, 4.335, 8.839], [6.607, 9.125, 10.568], [4.0, 7.036, 11.898], [0.914, 9.46, 9.089], [7.845, 2.907, 6.612], [9.815, 2.93, 14.643], [3.152, 0.664, 9.953], [8.814, 4.104, 6.091], [8.344, 1.584, 5.777], [6.611, 7.559, 8.409], [1.002, 4.284, 5.696], [5.262, 9.753, 6.768], [1.362, 9.98, 6.575], [8.335, 0.04, 6.299], [10.143, 5.045, 6.19], [9.409, 9.255, 13.81], [5.351, 8.254, 6.144], [9.249, 4.832, 11.839], [1.726, 0.63, 10.853], [2.798, 0.661, 8.403], [8.071, 4.998, 12.905], [6.837, 9.234, 12.191], [0.429, 8.1, 18.722], [9.176, 7.733, 5.988], [5.084, 4.227, 6.93], [10.095, 8.07, 7.285], [2.203, 3.553, 6.522], [0.196, 9.522, 7.64], [6.27, 3.27, 6.362], [4.989, 9.603, 8.354], [8.783, 1.653, 14.924], [9.394, 0.018, 7.554], [0.385, 8.743, 13.54], [4.569, 3.371, 9.94], [2.123, 1.965, 6.216], [4.759, 4.234, 12.127], [5.852, 10.398, 12.771], [8.736, 4.455, 10.329], [6.756, 10.362, 6.639], [8.835, 9.25, 5.37], [4.899, 5.796, 12.551], [6.376, 7.962, 13.065], [10.26, 2.956, 9.012], [2.582, 0.539, 6.804], [6.294, 7.138, 6.861], [3.651, 8.112, 13.06], [7.734, 7.048, 6.18], [3.532, 4.069, 10.997], [10.175, 6.227, 11.924], [0.587, 3.527, 13.671], [10.374, 3.691, 12.23], [2.472, 6.279, 11.944], [8.185, 1.93, 10.752], [10.331, 5.324, 7.792], [3.341, 9.566, 10.349], [1.067, 5.388, 9.968], [8.712, 2.918, 9.628], [5.028, 3.168, 13.24], [3.7, 4.014, 6.113], [5.631, 8.439, 9.453], [4.763, 10.215, 19.659], [1.882, 7.342, 23.123], [5.379, 0.659, 24.65], [0.131, 0.972, 22.824], [5.378, 3.466, 24.588], [9.733, 0.313, 14.558], [8.882, 2.092, 23.118], [1.23, 1.091, 15.371], [2.238, 9.99, 20.341], [1.879, 0.659, 24.645], [3.552, 1.338, 20.294], [3.532, 5.027, 16.853], [5.383, 8.719, 24.596], [5.383, 7.343, 23.127], [8.117, 9.795, 17.62], [9.002, 7.681, 20.941], [3.632, 10.008, 24.222], [1.993, 4.456, 19.743], [0.133, 10.01, 24.22], [8.784, 1.848, 16.524], [3.631, 0.973, 22.83], [8.882, 5.906, 24.648], [5.377, 5.905, 24.65], [7.136, 8.751, 22.645], [4.411, 6.75, 16.963], [0.131, 6.225, 22.828], [9.387, 0.849, 18.244], [5.292, 7.443, 20.997], [1.88, 5.906, 24.643], [3.631, 6.226, 22.828], [1.878, 3.466, 24.583], [7.131, 6.227, 22.835], [1.882, 7.407, 20.879], [3.625, 3.496, 22.633], [0.129, 4.755, 24.212], [5.468, 10.234, 16.885], [0.131, 8.746, 22.642], [9.971, 5.095, 20.218], [0.222, 3.278, 20.511], [3.628, 4.756, 24.214], [5.38, 2.091, 23.121], [8.872, 2.458, 20.978], [5.696, 6.011, 18.409], [7.133, 10.009, 24.226], [5.328, 2.196, 20.947], [1.88, 2.091, 23.114], [3.664, 8.49, 20.372], [1.885, 8.717, 24.592], [8.88, 3.467, 24.586], [0.126, 3.497, 22.629], [1.891, 8.906, 17.084], [2.446, 3.785, 17.848], [0.284, 9.042, 20.576], [6.456, 8.464, 18.982], [7.13, 3.5, 22.635], [7.132, 0.977, 22.836], [8.883, 8.718, 24.6], [3.169, 7.83, 15.749], [0.668, 7.807, 16.098], [7.13, 4.756, 24.219], [7.077, 3.086, 20.417], [0.874, 6.11, 19.452], [7.17, 1.201, 19.03], [8.886, 0.66, 24.647], [7.202, 6.958, 20.295], [1.819, 2.09, 21.016], [3.312, 7.907, 18.388], [2.656, 10.328, 15.704], [6.982, 5.008, 20.403], [3.64, 8.749, 22.64], [8.173, 6.618, 18.463], [8.883, 7.345, 23.128], [6.169, 4.986, 16.019], [8.555, 5.726, 16.225], [0.838, 5.286, 17.625], [10.337, 2.636, 18.628], [1.636, 7.101, 14.199], [5.803, 7.561, 15.768], [3.469, 2.247, 18.612], [7.169, 6.361, 14.325], [1.143, 8.099, 11.044], [9.794, 0.046, 19.986], [0.975, 4.922, 14.377], [8.599, 8.27, 14.836], [7.131, 5.28, 17.505], [7.673, 3.731, 18.189], [9.942, 3.923, 16.714], [6.612, 1.936, 12.26], [1.41, 2.701, 16.496], [8.423, 9.56, 12.53], [4.844, 9.152, 14.576], [6.352, 10.143, 18.393], [1.58, 2.248, 13.777], [9.193, 7.921, 16.964], [0.425, 10.477, 17.154]]}, "structure_after_r2SCAN": {"cell_angstrom": [10.5, 10.5, 30.0], "elements": "O O O O O Si O Si O O O O Si O Si O Si O Si O O O O Si O Si Si Si O Si O O O Si O Si Si O Si Si O O Si O O Si O Si O O O O O O O Si Si O O O O Si O O O O O O Si O O Si O Hf O O O O Hf Hf O O Hf O O Hf O O Hf O Hf O O O O O Hf O Hf O O O O O O O Hf O O O Hf Hf Hf O O Hf O Hf Hf O O O Hf Hf Hf O O O O O O Hf Hf Hf O O Hf O O O O O O Hf O O O O Y O O Y O O O O W O Y Y O O Y W O Y O", "tags": "00010111010101100110000000010110111000000010110111001100010111111011110112222121121122112121222212112222122121122112121222111122211211121111121211111111111111111111111", "positions_angstrom": [[1.98, 3.914, 8.11], [7.871, 2.614, 8.227], [5.545, 5.747, 6.732], [4.764, 7.508, 10.35], [4.013, 0.08, 6.151], [1.619, 9.509, 10.499], [5.923, 3.688, 10.863], [1.075, 6.511, 11.092], [9.98, 6.447, 5.35], [7.724, 1.655, 14.345], [4.756, 4.007, 8.499], [4.296, 1.741, 10.141], [0.583, 4.335, 8.839], [6.783, 9.202, 10.471], [4.122, 7.087, 11.787], [0.914, 9.46, 9.089], [7.845, 2.907, 6.612], [10.054, 2.997, 14.368], [3.101, 0.671, 9.961], [8.814, 4.104, 6.091], [8.344, 1.584, 5.777], [6.611, 7.559, 8.409], [1.002, 4.284, 5.696], [5.262, 9.753, 6.768], [1.362, 9.98, 6.575], [8.335, 0.04, 6.299], [10.143, 5.045, 6.19], [9.817, 9.35, 13.643], [5.351, 8.254, 6.144], [9.35, 4.78, 11.777], [1.661, 0.656, 10.834], [2.798, 0.661, 8.403], [8.201, 4.77, 12.895], [7.184, 9.304, 12.066], [1.078, 8.157, 18.509], [9.176, 7.733, 5.988], [5.084, 4.227, 6.93], [10.095, 8.07, 7.285], [2.203, 3.553, 6.522], [0.196, 9.522, 7.64], [6.27, 3.27, 6.362], [4.989, 9.603, 8.354], [9.178, 1.689, 14.856], [9.394, 0.018, 7.554], [0.838, 8.92, 13.421], [4.592, 3.34, 9.939], [2.123, 1.965, 6.216], [4.867, 4.268, 12.092], [6.235, 10.46, 12.733], [8.762, 4.483, 10.281], [6.756, 10.362, 6.639], [8.835, 9.25, 5.37], [4.996, 5.844, 12.422], [6.787, 7.981, 12.893], [10.26, 2.956, 9.012], [2.582, 0.539, 6.804], [6.294, 7.138, 6.861], [3.892, 8.15, 12.976], [7.734, 7.048, 6.18], [3.597, 4.069, 11.024], [10.197, 6.221, 11.93], [0.849, 3.507, 13.425], [10.599, 3.727, 12.008], [2.559, 6.401, 11.824], [8.265, 1.964, 10.788], [10.331, 5.324, 7.792], [3.284, 9.577, 10.39], [1.082, 5.41, 9.947], [8.721, 2.928, 9.614], [5.181, 3.293, 13.278], [3.7, 4.014, 6.113], [5.734, 8.511, 9.425], [5.42, 10.214, 19.478], [2.571, 7.419, 22.912], [6.068, 0.736, 24.44], [0.82, 1.049, 22.614], [6.067, 3.543, 24.378], [10.111, 0.366, 14.433], [9.571, 2.169, 22.907], [1.758, 1.005, 15.073], [2.89, 10.027, 20.155], [2.568, 0.736, 24.435], [4.211, 1.333, 20.12], [4.123, 4.888, 16.849], [6.072, 8.796, 24.386], [6.072, 7.42, 22.917], [8.758, 10.041, 17.36], [9.713, 7.739, 20.785], [4.321, 10.084, 24.012], [2.62, 4.49, 19.536], [0.822, 10.086, 24.01], [9.464, 1.962, 16.416], [4.32, 1.05, 22.62], [9.571, 5.984, 24.437], [6.066, 5.982, 24.44], [7.824, 8.828, 22.435], [5.036, 6.605, 16.803], [0.82, 6.302, 22.618], [10.212, 0.946, 18.017], [5.951, 7.513, 20.814], [2.569, 5.982, 24.433], [4.32, 6.303, 22.617], [2.567, 3.543, 24.373], [7.82, 6.304, 22.625], [2.526, 7.447, 20.682], [4.314, 3.572, 22.423], [0.818, 4.832, 24.002], [6.077, 10.102, 16.792], [0.82, 8.823, 22.432], [10.638, 5.168, 20.047], [0.917, 3.362, 20.323], [4.316, 4.833, 24.004], [6.069, 2.168, 22.911], [9.542, 2.524, 20.734], [6.436, 6.597, 18.29], [7.822, 10.086, 24.016], [6.0, 2.26, 20.739], [2.569, 2.168, 22.904], [4.301, 8.513, 20.156], [2.574, 8.794, 24.381], [9.569, 3.544, 24.376], [0.815, 3.574, 22.419], [2.515, 8.849, 16.903], [2.913, 3.634, 17.661], [0.927, 9.077, 20.374], [7.52, 8.817, 19.156], [7.818, 3.577, 22.425], [7.82, 1.054, 22.626], [9.572, 8.795, 24.389], [3.65, 7.662, 15.648], [1.156, 7.881, 15.923], [7.818, 4.834, 24.009], [7.75, 3.11, 20.15], [1.53, 6.143, 19.204], [7.658, 1.432, 18.802], [9.575, 0.737, 24.437], [7.86, 7.104, 20.176], [2.504, 2.152, 20.826], [3.908, 7.865, 18.223], [3.229, 10.241, 15.403], [7.52, 5.077, 19.801], [4.329, 8.826, 22.43], [8.948, 6.768, 18.4], [9.572, 7.422, 22.917], [6.693, 5.104, 16.247], [9.066, 5.873, 16.151], [1.416, 5.291, 17.398], [11.236, 2.674, 18.418], [2.037, 7.141, 14.09], [6.23, 7.535, 15.476], [4.012, 2.149, 18.409], [7.681, 6.475, 14.248], [1.037, 8.113, 11.006], [10.406, 0.062, 19.755], [1.248, 4.881, 14.21], [9.071, 8.319, 14.671], [7.817, 5.422, 17.643], [8.599, 3.826, 18.024], [10.49, 4.062, 16.381], [6.864, 2.102, 12.443], [1.956, 2.635, 16.142], [8.796, 9.622, 12.378], [5.222, 9.157, 14.442], [7.042, 10.287, 18.252], [1.823, 2.214, 13.473], [9.736, 8.086, 16.813], [1.084, 10.497, 16.924]]}, "run_times": ["melt and quench of 2 cells with the learned potential PET-MAD, 64 runs (167 atoms): 2,083 to 6,681 s each on 4 vCPUs (AMD EPYC, Intel Xeon).", "r²SCAN relaxation, 128 runs (167 atoms): 107 to 625 s each on 16 vCPUs (AMD EPYC, Intel Xeon).", "HSE06 single point, 4 runs (167 atoms): 434 to 575 s each on 16 vCPUs (AMD EPYC)."]}